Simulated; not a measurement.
{"formula": "YVO4", "space_group": "Cmcm", "property": "band gap", "method": {"name": "HSE06, without phonons or spin–orbit coupling, but for the values that name the coupling", "program": "dft"}, "notes": ["Coordinates of k are in the reciprocal axes of the conventional cell."], "structure": {"cell": {"a": 5.781, "b": 8.639, "c": 7.165}, "sites": [["Y", "4a", 0, 0, 0], ["V", "4c", 0, 0.3648, 0.25], ["O", "8f", 0, 0.2555, 0.0582], ["O", "8g", 0.2452, 0.9757, 0.25]], "relaxed_in": "r²SCAN", "starting_structure": "a calculated one from the Open Quantum Materials Database"}, "values": {"band_gap_eV": 4.88, "gap_type": "indirect, but nearly direct", "valence_top_at": "zone-boundary point k = (0, 0, 0.5)", "conduction_bottom_at": "Γ", "least_direct_gap_eV": 4.89, "least_direct_gap_at": "Γ", "band_gap_with_spin_orbit_eV": 4.88}, "measured": ["Measured on YVO4 (I41/amd): band gap 3.8 eV.", "Measured on YVO4 (I41/amd): band gap 3.5 eV (host of activated phosphor).", "Measured on YVO4 (zircon, I41/amd): band gap 3.8 eV (single crystal, optical absorption and reflectance).", "Measured on YVO4 (I41/amd): band gap 3.5 eV.", "Measured on YVO4 (I41/amd): optical gap 4.0 eV (absorption edge, approximate).", "Measured on YVO4 (I41/amd): optical gap 4.0 eV (approximate absorption edge)."], "ground_state": {"method": "r²SCAN", "program": "dft", "energy_above_hull_meV_per_atom": 97, "band_gap_eV": 3.7, "magnetic_order": "none"}, "notes_on_the_results": {"notes": ["Spin–orbit coupling doesn't change the gap in r²SCAN on this structure, and so is taken not to change HSE06's.", "The remaining notes are on the crystal's structure and ground state.", "The crystal lies 97 meV per atom above another structure of this formula, a measured one (COD 9009764) in space group I4_1/amd."], "on_the_method": {"known_error": "In our tests on 35 oxides of early transition metals to which it gave over 4 eV, HSE06's gap was always wider than the measured one, mostly an edge of absorption, by 1.0 eV on average."}}, "run_times": {"this_property": ["HSE06 single point with band energies (12 atoms, 32 k-points, bands at 1 k-point): 12 s on 16 vCPUs (AMD EPYC).", "r²SCAN+SOC single point with band energies (12 atoms, 48 k-points, with a search for the band edges over many further k-points): 8 s on 16 vCPUs (AMD EPYC).", "Together these used 5.3 vCPU-minutes.", "Of these, the runs added for a study of the band edges with spin–orbit coupling (methods run: r²SCAN+SOC) used 2.1 vCPU-minutes.", "A calculation may also rest on runs that weren't added for it."]}}